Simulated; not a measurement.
{"formula": "TiFe4Al", "space_group": "F-43m", "property": "Bader charges", "method": {"name": "r²SCAN, with Bader's analysis of the density", "program": "our DFT code", "known_error": "In our tests on over 100 crystals, our DFT code's and VASP's mean charges of an element differed by 0.01 e in the median, and by about 0.3 e at most, in perchlorates, where our DFT code's match a calculation with all the electrons."}, "notes": ["A Bader charge is not an oxidation state: in a salt it's usually smaller, and in an alloy it also counts how the atoms share the space.", "Our own script averages the atoms' charges, and gives any maximum of the density on a bond between two like atoms of a non-metal or metalloid to those atoms.", "Electrons between the atoms, as in an electride, count as an atom's unless the density has a maximum there.", "The remaining notes are on the crystal's structure and ground state.", "r²SCAN puts the magnetic metals Cr, Fe and Co too low in energy beside many of their compounds, so one that has been made can seem unstable, most of all where that element is among its competing phases.", "r²SCAN can give a metal moments that are too large, or that the real one lacks, and can choose the wrong order."], "structure": {"cell": {"a": 6.74}, "sites": [["Ti", "4a", 0, 0, 0], ["Fe", "16e", 0.6242, 0.6242, 0.6242], ["Al", "4c", 0.25, 0.25, 0.25]], "relaxed_in": "r²SCAN", "starting_structure": "a calculated one from the Alexandria database"}, "values": {"mean_charges_e": {"Ti": 1.31, "Fe": -0.58, "Al": 1.02}, "mean_basin_volumes_Å3": {"Ti": 10.4, "Fe": 13.9, "Al": 10.5}}, "ground_state": {"method": "r²SCAN", "program": "our DFT code", "energy_above_hull_meV_per_atom": 27, "magnetic_order": "ferrimagnetic"}, "run_times": {"this_property": ["Our DFT code, r²SCAN single point with Bader charges (6 atoms, 11×11×11 k-mesh, spin-polarised): 50 s on 4 vCPUs (AMD EPYC)."]}}